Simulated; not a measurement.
{"formula": "Au3Zn4", "space_group": "R-3m", "property": "electric field gradients and quadrupole couplings", "method": {"name": "r²SCAN", "program": "dft", "known_error": "These runs use's own PAW data, which differ from the ground state's."}, "notes": ["The gradients are for atoms at rest. Vzz is the tensor's principal value of largest size. A coupling is the size of eQVzz/h, for the isotope's tabulated quadrupole moment Q (Stone, IAEA, INDC(NDS)-0833, 2021). A site's number counts its element's sites in the structure's order.", "Spin–orbit coupling is left out, which can move the gradients at and beside Au. In our tests it moved some heavy elements' by next to nothing, and Bi's in Bi₂Se₃ by over half."], "caution": "Some of these results are doubtful; see the notes after them.", "structure": {"cell": {"a": 4.368, "c": 21.203}, "sites": [["Au", "3a", 0, 0, 0], ["Au", "6c", 0, 0, 0.2481], ["Zn", "6c", 0, 0, 0.1282], ["Zn", "6c", 0, 0, 0.3807]], "relaxed_in": "r²SCAN", "starting_structure": "a calculated one from the Alexandria database"}, "values": {"sites": {"Au1": {"Vzz_1e21_V_per_m2": -0.45, "asymmetry": 0.0, "Vzz_axis": "along c (towards a neighbouring Zn)", "isotope": "197Au", "quadrupole_coupling_size_MHz": 5.94, "highest_NQR_line_MHz": 2.97}, "Au2": {"Vzz_1e21_V_per_m2": -1.58, "asymmetry": 0.0, "Vzz_axis": "along c (towards a neighbouring Zn)", "isotope": "197Au", "quadrupole_coupling_size_MHz": 20.8, "highest_NQR_line_MHz": 10.4}, "Zn1": {"Vzz_1e21_V_per_m2": -4.01, "asymmetry": 0.0, "isotope": "67Zn", "quadrupole_coupling_size_MHz": 11.8, "highest_NQR_line_MHz": 3.55}, "Zn2": {"Vzz_1e21_V_per_m2": 4.73, "asymmetry": 0.0, "isotope": "67Zn", "quadrupole_coupling_size_MHz": 14.0, "highest_NQR_line_MHz": 4.19}}}, "ground_state": {"method": "r²SCAN", "program": "dft", "energy_above_hull_meV_per_atom": 8, "magnetic_order": "none"}, "notes_on_the_results": {"notes": ["At Au1, a coarser mesh of k-points changes the gradient by 16%.", "At Au2, a coarser mesh of k-points changes the gradient by 15%.", "By Löwdin's projections in the DFT code, Au1's d orbitals hold 9.78 electrons, and dxy + dx²−y² − (dxz + dyz)/2 − dz² is +0.01, with z along the axis of Vzz; Au2's d orbitals hold 9.78 electrons, and dxy + dx²−y² − (dxz + dyz)/2 − dz² is 0.00, with z along the axis of Vzz. These counts move charge from anions to cations, so they compare only between sites with like neighbours, and to about 0.03 electron. A positive imbalance makes Vzz more positive, but uneven p orbitals, which aren't counted, often outweigh it.", "The gradient at Au1 and Au2 is less sure than the known error says. Those of linear gold(I) were 11 to 38% too small, and those of square-planar gold(III) up to 1.9 mm/s off, most of all where the measured one is near zero.", "At Zn1 and Zn2, a coarser mesh of k-points may change the gradient by up to a quarter, or by 0.04 × 10²¹ V/m² where it is small."]}, "run_times": {"this_property": ["r²SCAN single point with electric field gradients (7 atoms, 4,000 k-points): 50 s on 4 vCPUs (Intel Xeon).", "r²SCAN single point with electric field gradients on a coarser k-mesh as a check (7 atoms, 1,728 k-points): 16 s on 4 vCPUs (Intel Xeon).", "r²SCAN single point (7 atoms, 864 k-points): 31 s on 4 vCPUs (Intel Xeon).", "Together these used 6.5 vCPU-minutes."]}}